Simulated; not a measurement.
{"subject": "a clean grain boundary", "material": "Sn (β-tin)", "boundary": "(334)[1-10] symmetric tilt boundary", "method": "Plane-wave PAW DFT in our DFT code, at 0 K, without vibrations or spin–orbit coupling. The cell is a periodic bicrystal of 84 atoms, with two equivalent boundaries about 15 Å apart. r²SCAN relaxed its atoms (to 0.01 eV/Å, from a shaken start in place of the program's test for saddles) and its third vector, with the other two held at r²SCAN's bulk lattice. The boundary's energy is the bicrystal's excess over the perfect crystal, on the same k-points in the plane. The work of separation is the energy to part one boundary into two faces in the same repeat, so it has no plastic work and no larger reconstruction. The faces are as the cut leaves them, and may keep part of the boundary. r²SCAN relaxed the faces on a coarser mesh, and their energy is on the bicrystal's. The values in PBEsol and RPBE are single points on r²SCAN's structures, scaled evenly to each method's own bulk volume. The bicrystal's mesh has 48 k-points, a Gaussian smearing of 0.15 eV is extrapolated to none, and the smooth cutoff's middle is 450 eV in r²SCAN, 450 eV in PBEsol and 450 eV in RPBE. The search for lower electronic states was on for these energies.", "search": "Potentials only proposed the structures. 20,168 trials, many with annealing, varied the grains' slide and the boundary's number of atoms, in repeats of up to 2 coincidence cells. Most ran on the learned potential NEP89, and the learned potential PET-MAD ranked the best. The first two searches, which were independent, ended on the same energy. r²SCAN relaxed 6 candidates, and this is the lowest that ended soundly, or the simplest within 0.003 J/m² plus 0.7% of it. The cut is the weakest that the potential found among 57 flat and wavy ones, with the two weakest compared in r²SCAN.", "lab_check": "This sort missed its lab check, of clean boundaries in metals. The median of three of our higher-energy boundaries stood for a polycrystal. The energies were measured hot, and ours are at 0 K. Works of separation are unchecked.", "our_tests": "These are of samples from all our crystals. Of 62 boundaries searched again, about three times as long and from other seeds, 4 fell by 3 to 5% in energy and no other by over 1%. In 30, grains 1.7 times as thick changed the energy by 1.3% on average (at most 6.5%), and the excess volume by 0.03 Å (10% of its mean). Relaxing 13 again, with no symmetry and the program's own tolerances and test for saddles, left 12 within 0.5%, while one grain of the other transformed. On six, VASP's r²SCAN was within 3% of our DFT code's in the work of separation, and in the energy within 4%, or 0.003 J/m² for a twin of 0.02.", "doubts": ["In our r²SCAN single points α-tin lies about 0.12 eV an atom below β-tin, and the simple hexagonal form only 0.006 above, so open or wide cores may be favoured.", "Some of these results are doubtful; see the notes after them."], "geometry": {"relation": "The upper grain is the lower one turned by 180° about the boundary's normal.", "disorientation_deg": 60, "lower_grain's_directions": {"x": "[1-10]", "y": "[22-3]"}, "r²SCAN_lattice_constants_A": [5.883, 5.883, 3.189], "in_series": ["symmetric tilt about [1-10], at 60° (the tilt angle, which is 0° on (001))", "twins by 180° about the boundary's normal"]}, "boundary_energy_J_m2": {"r²SCAN": 0.268, "PBEsol": 0.389, "RPBE": 0.223}, "work_of_separation_J_m2": {"r²SCAN": 0.75, "PBEsol": 0.85, "RPBE": 0.43}, "agreement": "The methods agree on the sign of the boundary's energy, and span 62% of r²SCAN's value. The methods agree on the sign of the work of separation, and span 56% of r²SCAN's value.", "r²SCAN_plain_faces": {"about": "r²SCAN relaxed the perfect crystal's slab, 14 Å thick or more and in its smallest repeat, at the flat cut on this plane that the potential found weakest. Where the grains' planes differ, it's the mean of their two slabs. The work to those faces is the work of that cleaving less the boundary's energy. ", "work_of_cleaving_the_perfect_crystal_J_m2": 0.99, "work_of_separation_to_those_faces_J_m2": 0.72}, "r²SCAN_form": {"about": "A bond joins atoms within 4.12 Å. An atom is disturbed if its nearest shells, of twelve or more atoms, lie, as a root mean square, over a tenth of the shortest bond from their places in either grain. A hole's radius is the distance from its middle to the nearest nucleus. Counts are for one boundary.", "excess_volume_A3_per_A2": 0.5, "repeat_in_coincidence_cells": 1, "repeat's_area_A2": 79.9, "the_boundary's_plane_is": "no mirror or glide plane", "disturbed_atoms_per_nm2": 32.6, "net_bonds_missing_per_nm2": 21.3, "bonds_cut_in_separation_per_nm2": 18.8, "shortest_distances_A": {"bicrystal": {"Sn–Sn": 2.91}, "bulk": {"Sn–Sn": 3.05}}, "roomiest_hole's_radius_A": {"bicrystal": 2.88, "bulk": 2.27}}, "r²SCAN_sites": {"about": "The 12 most disturbed of the boundary's unlike sites, and then the bulk's.", "columns": ["element", "height_over_the_boundary_A", "in_each_repeat", "bonds", "shortest_bond_A", "mean_bond_A", "voronoi_volume_A3", "bader_charge_e"], "rows": [["Sn", 0.03, 1, 7, 2.91, 3.32, 31.7, -0.03], ["Sn", -0.67, 1, 6, 2.91, 3.16, 30.0, -0.05], ["Sn", -0.17, 1, 8, 2.92, 3.33, 30.1, 0.03], ["Sn", 0.07, 1, 9, 3.0, 3.37, 29.7, -0.05], ["Sn", 0.61, 1, 7, 2.91, 3.26, 30.0, -0.06], ["Sn", -0.62, 1, 8, 2.91, 3.34, 30.3, -0.01], ["Sn", 1.66, 1, 9, 2.95, 3.39, 29.7, 0.0], ["Sn", 1.75, 1, 9, 2.95, 3.34, 28.1, -0.02], ["Sn", 2.57, 1, 8, 2.93, 3.27, 29.6, -0.01], ["Sn", -1.54, 1, 10, 2.99, 3.39, 28.9, 0.04], ["Sn", -1.9, 1, 9, 2.91, 3.4, 29.8, 0.0], ["Sn", 2.21, 1, 8, 2.92, 3.34, 29.5, 0.01], ["Sn", "bulk", null, 10, 3.05, 3.37, 27.6, 0.0]]}, "r²SCAN_other_forms": [{"repeat_in_coincidence_cells": 2, "boundary_energy_J_m2": 0.264, "excess_volume_A3_per_A2": 0.32}, {"repeat_in_coincidence_cells": 2, "boundary_energy_J_m2": 0.281, "excess_volume_A3_per_A2": 0.36}], "r²SCAN_structure": {"about": "The relaxed bicrystal, in Cartesian Å. One boundary lies at z = 15.01, and the other at about 0.", "cell": [[8.32, 0.0, 0.0], [-4.16, 9.597, 0.0], [0.0, 0.0, 30.017]], "atoms": ["Sn 2.18 6.59 0.03", "Sn 3.34 0.28 0.07", "Sn 5.75 3.80 0.61", "Sn -2.88 8.19 1.66", "Sn 7.65 0.80 1.75", "Sn 1.25 3.03 2.21", "Sn -0.77 5.12 2.57", "Sn 1.30 7.24 2.80", "Sn -0.61 9.50 3.17", "Sn 5.48 2.20 3.32", "Sn 3.40 4.32 3.92", "Sn 5.41 6.54 4.18", "Sn 3.35 8.78 4.47", "Sn 1.35 1.31 4.84", "Sn -0.79 3.52 5.20", "Sn 1.29 5.75 5.53", "Sn -0.80 7.90 5.94", "Sn 5.42 0.53 6.26", "Sn 3.39 2.77 6.55", "Sn 5.52 4.89 7.02", "Sn 3.44 7.10 7.22", "Sn -2.85 9.32 7.66", "Sn -0.77 1.88 7.96", "Sn 1.30 4.07 8.34", "Sn -0.72 6.30 8.73", "Sn 1.37 8.54 8.95", "Sn 3.42 1.15 9.33", "Sn 5.50 3.34 9.73", "Sn 3.35 5.54 10.01", "Sn -2.88 7.67 10.40", "Sn 7.56 0.36 10.79", "Sn 1.31 2.58 11.00", "Sn -0.80 4.74 11.53", "Sn -0.66 9.05 11.84", "Sn 1.32 6.83 11.87", "Sn 3.56 3.74 12.70", "Sn 5.57 1.60 12.71", "Sn 5.28 6.09 13.11", "Sn 3.53 8.49 13.47", "Sn 2.06 0.18 14.34", "Sn -0.85 3.22 14.39", "Sn 1.23 6.36 14.84", "Sn 1.98 3.01 15.04", "Sn 0.82 9.32 15.07", "Sn -1.59 5.79 15.61", "Sn 7.04 1.40 16.66", "Sn -3.49 8.79 16.76", "Sn 2.91 6.57 17.22", "Sn 4.93 4.48 17.58", "Sn 2.86 2.36 17.81", "Sn 4.77 0.09 18.18", "Sn -1.32 7.40 18.33", "Sn 0.76 5.28 18.93", "Sn -1.25 3.06 19.19", "Sn 0.81 0.81 19.48", "Sn 2.81 8.29 19.85", "Sn 4.95 6.08 20.21", "Sn 2.87 3.85 20.54", "Sn 4.96 1.70 20.95", "Sn -1.26 9.07 21.27", "Sn 0.77 6.83 21.56", "Sn -1.36 4.71 22.03", "Sn 0.72 2.50 22.22", "Sn 7.01 0.28 22.66", "Sn 4.93 7.71 22.97", "Sn 2.86 5.53 23.35", "Sn 4.88 3.29 23.74", "Sn 2.79 1.06 23.96", "Sn 0.74 8.45 24.34", "Sn -1.34 6.26 24.74", "Sn 0.81 4.06 25.02", "Sn 7.04 1.93 25.41", "Sn -3.40 9.24 25.80", "Sn 2.85 7.02 26.01", "Sn 4.96 4.86 26.54", "Sn 4.82 0.55 26.85", "Sn 2.84 2.77 26.88", "Sn 0.60 5.86 27.71", "Sn -1.41 8.00 27.72", "Sn -1.12 3.50 28.12", "Sn 0.63 1.11 28.48", "Sn 2.10 9.42 29.35", "Sn 5.01 6.37 29.39", "Sn 2.93 3.24 29.85"]}, "notes_on_the_results": {"doubts": ["Few or none of the search's random starts led straight to this form, so a lower one may well exist.", "With all its atoms free, the cleaved cell's thin grains or its second boundary changed, and r²SCAN's work of separation was 0.72 J/m². So the half of it around that boundary was held, which can leave the work a few per cent high.", "62% of the cell's atoms fit neither grain, so this is a wide layer, perhaps of another phase, whose energy needn't be a sharp boundary's and may depend on the cell."]}, "run_times": ["search for the boundary's low forms, on the learned potential NEP89 (in LAMMPS) and the learned potential PET-MAD, 6 runs: 940 to 1,170 s each on 16 vCPUs (AMD EPYC, Intel Xeon).", "r²SCAN relaxation of the bulk, in our DFT code (2 atoms): 117 s on 16 vCPUs (AMD EPYC).", "r²SCAN relaxation of one form of the boundary, with single points of it and of the perfect crystal, in our DFT code, 6 runs (82 to 170 atoms): 25 to 66 s each on one H100.", "r²SCAN single points of the bicrystal and the perfect crystal, in our DFT code, 3 runs (84 to 164 atoms): 32 to 35 s each on one H100.", "search for the weakest cut, on the learned potential PET-MAD, 2 runs (84 atoms): 86 to 121 s each on 16 vCPUs (AMD EPYC).", "r²SCAN relaxation and single point of the cleaved cell, in our DFT code, 5 runs (42 to 84 atoms): 19 to 38 s each on one H100.", "PBEsol relaxation of the bulk, in our DFT code (2 atoms): 77 s on 16 vCPUs (AMD EPYC).", "PBEsol single points of the bicrystal and the perfect crystal, in our DFT code (84 atoms): 21 s on one H100.", "PBEsol single point of the cleaved cell, in our DFT code (84 atoms): 18 s on one H100.", "RPBE relaxation of the bulk, in our DFT code (2 atoms): 103 s on 16 vCPUs (AMD EPYC).", "RPBE single points of the bicrystal and the perfect crystal, in our DFT code (84 atoms): 20 s on one H100.", "RPBE single point of the cleaved cell, in our DFT code (84 atoms): 17 s on one H100.", "search for the perfect crystal's weakest flat cut, on the learned potential PET-MAD (42 atoms): 47 s on 8 vCPUs (AMD EPYC)."]}